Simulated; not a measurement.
{"formula": "CuMg30NiO32", "space_group": "P4/mmm", "property": "effective masses", "method": {"name": "r²SCAN+U without spin–orbit coupling or phonons, as the bare bands' conductivity masses, averaged over each edge's carriers at 300 K", "program": "The DFT code and BoltzTraP2 26.3.1"}, "notes": ["A carrier's mass is the harmonic mean over directions.", "The distance to the next band is the least at one k-point, among the states within 0.1 eV of the edge.", "A density-of-states mass is that of one band with both spins which would hold as many carriers.", "The moments are held in their order, which a real crystal may have lost at 300 K. Another order, even of nearly the same energy, can halve or double a heavy mass.", "Values are capped at 50 mₑ. A heavier mass is only rough, and the interpolation's noise can make it far too light.", "The calculated cell is nearly 32 copies of a smaller one. That folds the bands, so the next band can be the same one, brought from another wavevector.", "These masses can depend strongly on the U, and with the same U two codes differed by a quarter in one of our tests. Real carriers in such a crystal may hop as small polarons, which are left out.", "The remaining notes are on the crystal's structure and ground state.", "r²SCAN binds monovalent Cu in oxides too weakly against divalent Cu and the metal, by about 0.1 eV for each Cu atom in our test against measurement. So it makes Cu₂O unstable against CuO and Cu, though the real one is stable.", "r²SCAN+U can choose the wrong magnetic order, or give one to a crystal that really has none."], "caution": "Some of these results are doubtful; see the notes after them.", "structure": {"cell": {"a": 8.426, "c": 8.375}, "sites": [["Cu", "1a", 0, 0, 0], ["Mg", "1b", 0, 0, 0.5], ["Mg", "1d", 0.5, 0.5, 0.5], ["Mg", "2e", 0, 0.5, 0.5], ["Mg", "2f", 0, 0.5, 0], ["Mg", "4j", 0.25, 0.25, 0], ["Mg", "4k", 0.2499, 0.2499, 0.5], ["Mg", "8s", 0.251, 0, 0.248], ["Mg", "8t", 0.2507, 0.5, 0.2492], ["Ni", "1c", 0.5, 0.5, 0], ["O", "2g", 0, 0, 0.2426], ["O", "2h", 0.5, 0.5, 0.2517], ["O", "4i", 0, 0.5, 0.2512], ["O", "4l", 0.2572, 0, 0], ["O", "4m", 0.2478, 0, 0.5], ["O", "4n", 0.2496, 0.5, 0], ["O", "4o", 0.2499, 0.5, 0.5], ["O", "8r", 0.2498, 0.2498, 0.2498]], "relaxed_in": "r²SCAN+U (U = 2.4 eV on Ni)", "starting_structure": "a calculated one from the Materials Project"}, "values": {"electron_mass_mₑ": "over 50", "electron_masses_by_direction_mₑ": {"in the ab plane": "over 50", "along c": 46}, "electron_density_of_states_mass_mₑ": 10, "effective_density_of_conduction_states_at_300_K_per_cm3": 8.3e+20, "distance_to_the_next_conduction_band_of_its_spin_eV": 3.18, "distance_to_the_conduction_bottom_of_the_other_spin_eV": 2.51, "hole_mass_mₑ": 25, "hole_masses_by_direction_mₑ": {"in the ab plane": 17, "along c": "over 50"}, "hole_density_of_states_mass_mₑ": 8.3, "effective_density_of_valence_states_at_300_K_per_cm3": 6e+20, "distance_to_the_next_valence_band_of_its_spin_eV": 1.09, "distance_to_the_valence_top_of_the_other_spin_eV": 0.52}, "ground_state": {"method": "r²SCAN+U", "program": "dft", "energy_above_hull_meV_per_atom": 10, "magnetic_order": "ferrimagnetic", "kind_of_order_is_decided_in_this_method": false}, "notes_on_the_results": {"notes": ["Electrons: 120 mₑ in the ab plane and 45.5 along c, with a harmonic mean of 78. Their density-of-states mass, that of one band with both spins which would hold as many carriers as all their valleys do, is 10.3 mₑ. At the edge's own wavevector, the next band of its spin lies 4.99 eV higher. Among the states within 0.1 eV of the edge, that vertical distance falls to about 3.18 eV. The other spin's edge lies about 2.51 eV higher.", "Holes: 16.7 mₑ in the ab plane and over 100000 along c, with a harmonic mean of 25.1. Their density-of-states mass, that of one band with both spins which would hold as many carriers as all their valleys do, is 8.26 mₑ. At the edge's own wavevector, the next band of its spin lies 1.24 eV lower. Among the states within 0.1 eV of the edge, that vertical distance falls to about 1.09 eV. The other spin's edge lies about 0.52 eV lower.", "The gap of these bands, 0.76 eV, is well under HSE06's, 3.24, but HSE06 can overstate the gaps of such compounds, so either may be the nearer.", "The remaining notes are on the crystal's structure and ground state.", "The magnetic order is undecided, since the lowest states are too close to rank with confidence.", "The crystal has moments on Cu, which has no U, and in our tests on such compounds the gap in r²SCAN+U was typically a third of HSE06's."], "on_the_method": {"known_error": "We have no test on magnets or on bands as narrow as its electrons' and holes', whose masses depend strongly on the functional and the U, and whose real carriers often hop as small polarons."}}, "run_times": {"this_property": ["r²SCAN+U single point with band energies, 6 runs (64 atoms, 150 k-points, spin-polarised): from 86 s (bands at 18 k-points) to 6.2 min (bands at 160 k-points) on 16 vCPUs (Intel Xeon), summing to 25 min.", "BoltzTraP2, band interpolation and Boltzmann transport (64 atoms, 2 bands, 33 irreducible k-points): 2 s on 4 vCPUs (AMD EPYC).", "Together these used 6.8 vCPU-hours."]}}